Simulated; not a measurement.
{"formula": "TiSnO3", "space_group": "R-3", "property": "Seebeck coefficient against doping and temperature", "of": {"carriers": "electrons"}, "method": {"name": "Boltzmann equation at a constant relaxation time, on HSE06's bands with spin–orbit coupling, as our own script fitted them to its levels and r²SCAN's", "program": "The DFT code and BoltzTraP2 26.3.1"}, "notes": ["BoltzTraP2 interpolated the bands from 389 k-points that symmetry leaves distinct, and misses further points near the edges by about 1 meV.", "Each mass is that of one parabolic band with as many electrons and the same conductivity or Seebeck coefficient.", "The values without an axis are for grains of all orientations side by side.", "While one sign of carrier conducts, the coefficient depends on how the relaxation time changes with energy, and not on its length. The second set of values has scattering in proportion to the density of states, which in doped crystals missed measurements by more, nearly always falling short, and sometimes had the wrong sign.", "Doping only moves the Fermi level in the static crystal's bands, which is crude at 10²¹ per cm³. Phonon drag and polarons are left out, and whether the crystal can be so doped or so heated isn't calculated.", "The remaining notes are on the crystal's structure and ground state.", "The gap in r²SCAN+rVV10 is typically 20 to 30% too narrow, by our tests."], "caution": "Some of these results are doubtful; see the notes after them.", "structure": {"cell": {"a": 5.061, "c": 20.541}, "sites": [["Ti", "6c", 0, 0, 0.1701], ["Sn", "6c", 0, 0, 0.393], ["O", "18f", 0.0012, 0.3554, 0.5519]], "relaxed_in": "r²SCAN+rVV10", "starting_structure": "a calculated one from the Materials Project"}, "values": {"net_doping_per_cm3": [1e+18, 1e+19, 1e+20, 1e+21], "seebeck_coefficient_microvolt_per_K": {"300 K": [-742, -543, -345, -145], "600 K": [-787, -589, -390, -190], "900 K": [-816, -617, -419, -219]}, "seebeck_coefficient_with_scattering_by_density_of_states_microvolt_per_K": {"300 K": [-737, -539, -342, -154], "600 K": [-791, -592, -394, -194], "900 K": [-812, -615, -416, -215]}, "seebeck_coefficient_by_axis_microvolt_per_K": {"a": {"300 K": [-746, -547, -349, -150], "600 K": [-792, -593, -395, -194], "900 K": [-820, -621, -423, -224]}, "c": {"300 K": [-734, -535, -337, -137], "600 K": [-778, -580, -381, -181], "900 K": [-806, -608, -409, -210]}}, "conductivity_over_relaxation_time_1e18_per_ohm_m_s": {"300 K": [0.017, 0.17, 1.7, 16], "600 K": [0.014, 0.14, 1.4, 13], "900 K": [0.012, 0.12, 1.2, 11]}, "conductivity_over_relaxation_time_by_axis_1e18_per_ohm_m_s": {"a": {"300 K": [0.017, 0.17, 1.6, 16], "600 K": [0.014, 0.14, 1.4, 13], "900 K": [0.012, 0.12, 1.2, 12]}, "c": {"300 K": [0.018, 0.18, 1.8, 16], "600 K": [0.014, 0.14, 1.4, 13], "900 K": [0.011, 0.11, 1.1, 11]}}, "fermi_level_above_the_conduction_band_bottom_eV": {"300 K": [-0.17, -0.11, -0.05, 0.02], "600 K": [-0.38, -0.26, -0.14, -0.01], "900 K": [-0.61, -0.43, -0.25, -0.06]}, "conductivity_mass_in_electron_masses": {"300 K": [1.7, 1.7, 1.7, 1.8], "600 K": [2.0, 2.0, 2.0, 2.1], "900 K": [2.3, 2.3, 2.4, 2.5]}, "seebeck_mass_in_electron_masses": {"300 K": [6.8, 6.8, 6.7, 5.8], "600 K": [4.9, 4.9, 4.8, 4.4], "900 K": [4.0, 4.0, 4.0, 3.8]}, "highest_power_factor_over_relaxation_time_1e10_W_per_m_K2_s": {"300 K": 35, "600 K": 48, "900 K": 55}, "doping_at_that_power_factor_per_cm3": {"300 K": 7e+20, "600 K": 1e+21, "900 K": 1e+21}, "seebeck_coefficient_at_that_power_factor_microvolt_per_K": {"300 K": -182, "600 K": -190, "900 K": -219}, "gap_of_these_bands_eV": 1.88}, "ground_state": {"method": "r²SCAN+rVV10", "program": "dft", "energy_above_hull_meV_per_atom": 27, "magnetic_order": "none"}, "notes_on_the_results": {"notes": ["The bands are r²SCAN's, corrected by a fit to HSE06's own levels at 51 k-points. Near the edges the fit misses a point that is left out of it by about 1 meV, on average.", "The bands have a gap of 1.88 eV, against a gap of 1.25 eV in r²SCAN with spin–orbit coupling.", "Within 0.3 eV of their bottom, the conduction bands have minima at a point near k = (0.43, 0.06, 0.12) (6 valleys) and at a point near k = (0.31, 0.29, 1.02) (6 valleys, 0.17 eV higher). Here k is in the reciprocal axes of the conventional cell. Valleys with a barrier of under 15 meV between them count as one.", "The highest power factor is sought among the dopings of 10¹⁷ to 10²¹ per cm³ that give the coefficient the carriers' own sign, and leave the Fermi level within 0.5 eV of the gap. At 600 and 900 K it is still rising at one of those limits."], "on_the_method": {"known_error": "In our only tests with gaps over 1 eV in r²SCAN, on three oxides and TiCoSb, whose gaps reach 2.2 eV, it fell short of all 14 measured coefficients, typically by a third."}}, "run_times": {"this_property": ["r²SCAN single point, 2 runs (10 atoms): 6 s (81 k-points) and 10 s (256 k-points) on 4 vCPUs (AMD EPYC).", "r²SCAN single point with band energies, 3 runs (10 atoms, 81 k-points): from 8 s (bands at 33 k-points) to 10 s (bands at 69 k-points) on 4 vCPUs (AMD EPYC), summing to 26 s.", "r²SCAN+SOC single point with band energies, 7 runs (10 atoms, 81 k-points): from 9 s (bands at 5 k-points) to 20 s (bands at 105 k-points) on 16 vCPUs (AMD EPYC), summing to 1.7 min.", "Gaussian-process model of a hybrid's correction to the bands, 3 runs: 1 to 2 s each on 4 vCPUs (AMD EPYC), summing to 5 s.", "HSE06+SOC single point with band energies, 2 runs (10 atoms, 25 k-points, light settings): 61 s (bands at 20 k-points) and 93 s (bands at 26 k-points) on 16 vCPUs (AMD EPYC).", "BoltzTraP2, band interpolation and Boltzmann transport (10 atoms, 6 bands, 389 irreducible k-points): 6 s on 4 vCPUs (AMD EPYC).", "BoltzTraP2, band interpolation and search for valleys (10 atoms, 6 bands, 389 irreducible k-points): 4 s on 4 vCPUs (AMD EPYC).", "Together these used 72 vCPU-minutes."]}}